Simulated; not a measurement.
{"formula": "Mn3Rh", "space_group": "Pm-3m", "property": "phonon spectrum", "method": {"name": "harmonic phonons by finite displacements in r²SCAN", "program": "The DFT code for the forces and phonopy 4.13 for the interpolation, with our own scripts for the force constants and sums", "known_error": "In our tests on crystals that r²SCAN makes magnetic metals, the highest optical frequency at Γ, without any longitudinal shift, was typically 4% from the measured one and at worst 19% (12 crystals), but it gave a stable ferromagnet (hcp Co) a large imaginary mode in two programs."}, "notes": ["The force constants are from frozen waves at 7 distinct wavevectors, on a superlattice that is at least 10 Å across.", "Its magnetic state has less symmetry than its space group, as has any distortion that comes with it, which can split modes, and where it makes two kinds of one named point, the softer is listed.", "The electrons are smeared by 0.15 eV, which weakens any anomaly that comes from the Fermi surface.", "The sums over the modes are given whether or not the crystal survives to each temperature, and leave out anharmonicity, thermal expansion, the electrons' part and the spins' part.", "The forces are those of its calculated ferrimagnetic order at 0 K.", "The k-points can move a metal's low modes far: in our tests a denser mesh raised one by half in one metal, and made a large imaginary one real in another.", "An instability that the Fermi surface causes between the calculated wavevectors could be missed, as could a weak one to a uniform strain.", "The Debye temperature is that of a Debye spectrum with the same mean frequency, and can lie far from the usual one, which rests on the sound waves.", "The dispersion's lines are in the reciprocal axes of the conventional cell, and run from Γ up to the wave that doubles the primitive cell. A point with * is interpolated, which is least sure for the lowest branches, and can make a real mode imaginary. The moments make some equivalent directions unlike. Each line is only one of those, and its indices don't say which.", "The remaining notes are on the crystal's structure and ground state.", "r²SCAN can give a metal moments that are too large, or that the real one lacks, and can choose the wrong order.", "r²SCAN's large moments on Mn made several metals' volumes over 5% too large in our tests."], "caution": "The crystal's structure or ground state is in some doubt; see the notes after the results.", "values": {"has_imaginary_modes": false, "highest_frequency_cm-1": 285, "optical_frequencies_at_gamma_cm-1": [160, 177, 185, 185, 195, 195, 244, 267, 267], "frequencies_at_zone_boundary_cm-1": {"R": [83, 97, 97, 128, 128, 130, 133, 150, 243, 243, 270, 276], "M": [97, 121, 136, 149, 152, 199, 205, 210, 220, 223, 226, 238], "X": [120, 120, 136, 155, 155, 173, 189, 206, 206, 208, 264, 264]}, "dispersion_cm-1": {"(ζ, 0, 0)": {"ζ = 0": [0, 0, 0, 160, 177, 185, 185, 195, 195, 244, 267, 267], "ζ = 1/8*": [40, 41, 53, 161, 178, 186, 187, 193, 195, 242, 263, 264], "ζ = 1/4*": [77, 79, 102, 161, 184, 186, 186, 197, 199, 237, 251, 256], "ζ = 3/8*": [107, 112, 143, 155, 173, 188, 198, 200, 211, 228, 232, 244], "ζ = 1/2": [123, 130, 148, 162, 163, 196, 199, 206, 216, 221, 223, 232]}, "(ζ, ζ, 0)": {"ζ = 0": [0, 0, 0, 160, 177, 185, 185, 195, 195, 244, 267, 267], "ζ = 1/8*": [34, 56, 85, 163, 179, 180, 190, 191, 201, 240, 253, 267], "ζ = 1/4*": [70, 105, 146, 168, 169, 176, 186, 189, 223, 225, 229, 270], "ζ = 3/8*": [104, 142, 147, 149, 153, 174, 191, 194, 204, 211, 248, 278], "ζ = 1/2": [128, 130, 135, 135, 155, 185, 193, 193, 199, 199, 255, 285]}, "(ζ, ζ, ζ)": {"ζ = 0": [0, 0, 0, 160, 177, 185, 185, 195, 195, 244, 267, 267], "ζ = 1/8*": [51, 53, 106, 164, 174, 178, 191, 197, 201, 237, 253, 268], "ζ = 1/4": [87, 96, 151, 156, 161, 163, 193, 201, 212, 228, 236, 271], "ζ = 3/8*": [96, 117, 122, 126, 140, 147, 158, 158, 237, 238, 261, 272], "ζ = 1/2": [83, 97, 97, 128, 128, 130, 133, 150, 243, 243, 270, 276]}}, "density_of_states": {"bin_width_cm-1": 20, "percent_of_modes": [0, 0, 1, 2, 5, 6, 10, 14, 14, 11, 11, 13, 7, 7, 0]}, "mean_frequency_cm-1": 179, "mean_frequency_by_element_cm-1": {"Mn": 190, "Rh": 147}, "debye_temperature_of_the_mean_frequency_K": 344, "widest_gap_cm-1": 0, "zero_point_energy_meV_per_atom": 33.3, "vibrational_free_energy_meV_per_atom": {"50 K": 33, "100 K": 30, "200 K": 14, "298 K": -12, "600 K": -137, "1000 K": -362}, "vibrational_entropy_J_per_K_mol_atoms": {"50 K": 1.9, "100 K": 8.7, "200 K": 21.6, "298 K": 30.6, "600 K": 47.4, "1000 K": 60.1}, "isochoric_heat_capacity_J_per_K_mol_atoms": {"50 K": 5.2, "100 K": 14.8, "200 K": 21.6, "298 K": 23.3, "600 K": 24.5, "1000 K": 24.8}, "isochoric_specific_heat_at_298_K_J_per_g_K": 0.349, "mean_on_site_force_constant_N_per_m": {"Mn": 125, "Rh": 142}, "rms_displacement_along_one_axis_at_298_K_Å": {"Mn": 0.074, "Rh": 0.069}, "rms_displacement_along_one_axis_at_0_K_Å": {"Mn": 0.042, "Rh": 0.035}}, "structure": {"cell": {"a": 3.83}, "sites": [["Mn", "3c", 0, 0.5, 0.5], ["Rh", "1a", 0, 0, 0]], "relaxed_in": "r²SCAN", "starting_structure": "a measured one from the Crystallography Open Database"}, "ground_state": {"method": "r²SCAN", "program": "dft", "energy_above_hull_meV_per_atom": 0, "magnetic_order": "ferrimagnetic"}, "notes_on_the_results": {"notes": ["The zone's boundary is listed only where a wave doubles the cell. The softest mode there has 82% of its kinetic energy on Rh and 18% on Mn. Rh moves furthest.", "The spectrum has no gap wider than 6 cm⁻¹.", "The remaining notes are on the crystal's structure and ground state.", "A non-collinear magnetic order, of which none was calculated, is likely to be lower.", "In its magnetic order, a distortion strains the crystal by up to 2.4%, which is averaged out in the structure that is given."]}, "run_times": {"this_property": ["r²SCAN single point (4 atoms, 3,072 k-points, spin-polarised): 35 s on 4 vCPUs (AMD EPYC).", "r²SCAN single point, 20 runs (spin-polarised): from 34 s (4 atoms, 3,072 k-points) to 4.0 min (16 atoms, 768 k-points) on 16 vCPUs, summing to 32 min.", "phonopy, phonon spectrum and thermal properties from given force constants (4 atoms): 1 s on 4 vCPUs (AMD EPYC).", "phonopy, phonon density of states from given force constants (4 atoms): 2 s on 4 vCPUs (AMD EPYC).", "phonopy, phonon dispersion from given force constants (4 atoms): 1 s on 4 vCPUs (AMD EPYC).", "Together these used 8.7 vCPU-hours."]}}